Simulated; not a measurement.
{"material": "amorphous SiO₂/largely crystalline HfO₂ with an oxide layer of 50% Ta and 50% Y", "family": "dipole layers between amorphous silica and largely crystalline hafnia", "design": {"dopant": "Y", "codopant": "Ta", "share": 50}, "added_cations_1e14_per_cm2": {"Ta": 3.63, "Y": 3.63}, "method": "Learned potentials made this structure. NEP89 quenched the two films, and PET-MAD relaxed them, and then, with every mass set to 25 u, melted the middle of the stack at 5000 K, held it at 3200 K for 4.5 ps, cooled it to 1400 K in 9 ps and then to 100 K, and relaxed it. r²SCAN at 500 eV (PAW, Γ point, dipole correction) then relaxed it for up to 12 steps, towards 0.12 eV/Å. Atoms tagged 0 stayed where the potentials put them, and those tagged 2 moved as one body. The undoped stacks' and crystalline oxides' values were calculated beforehand in the DFT code, with the same PAW files. A threshold shift is the vacuum step of a blank, which is the same stack with a layer of HfO₂, less this stack's.", "check_against_measurements": "This method missed its check: for six elements, differences between mean shifts were 0.32 V off, where 0.25 was allowed and predicting no change gives 0.44. That supports a large change's direction, and not its size. The other quantities are unchecked. Measured with Y alone, in other stacks: −0.14 V for 0.1 nm of its oxide, and −0.22 V for 0.7 nm (Zheng et al., IEEE Transactions on Electron Devices, 2022).", "limits": "There is no silicon channel, gate metal or fixed charge, and the layer was put at the interface by hand. The potentials have no explicit long-range electrostatics. PET-MAD's energies favour large dipoles more than r²SCAN's do, so it probably exaggerates differences between layers. The slab's free faces can set its gap. The melt's height is fixed by an assumed volume for each oxide, which the added thickness mostly repeats.", "note": "This is one small glass. Its step scatters from glass to glass by 0.6 to 1.2 V, depending on the layer, so only the mean of many is a prediction. A state's shares are as the DFT code divides it among the atoms, and another division would give other shares.", "zero_of_the_shifts": "The blank only adds HfO₂ to HfO₂, which should shift nothing, yet its vacuum step lies 0.26 ± 0.05 V from that of the stack with no layer, for an unknown cause. So the zero of these shifts is unsure by about that much, and those from the blank were mostly more negative than the measured ones. This layer's mean shift is negative from the blank and positive from the stack with no layer, so the calculation doesn't show which way it moves a threshold.", "threshold_shift_of_all_cells_V": {"mean": -0.255, "standard_error": 0.076, "cells": 125, "mean_from_the_stack_with_no_layer": 0.014}, "r2SCAN": {"vacuum_step_hafnia_less_silica_eV": -1.462, "slab_gap_eV": 4.131, "highest_filled_state_shares": {"Si": 0.01, "O": 0.95, "Hf": 0.01, "Y": 0.02, "Ta": 0.01}, "lowest_empty_state_shares": {"Si": 0.0, "O": 0.37, "Hf": 0.18, "Y": 0.01, "Ta": 0.44}, "threshold_shift_V": -0.081, "largest_force_left_eV_per_angstrom": 0.09, "dopants": {"Ta": {"effective_coordination_number": 4.76, "oxygen_bond_angstrom": 1.922, "share_of_its_oxygens_on_Si": 0.11, "share_of_its_oxygens_on_Hf": 0.61}, "Y": {"effective_coordination_number": 4.84, "oxygen_bond_angstrom": 2.274, "share_of_its_oxygens_on_Si": 0.41, "share_of_its_oxygens_on_Hf": 0.35}}, "Si_O_Si_bridges": 43, "oxygens_on_one_Si": 10, "O_O_bonds": 0}, "structure_from_the_learned_potentials": {"cell_angstrom": [10.5, 10.5, 29.0], "elements": "Si O Si Si Si O O O O Si O O Si O O O O O Si O O Si O O Si Si O Si O Si O O O O Si O O Si O Si O O O Si Si O Si Si Si O Si O O O Si O O O O O O O O Si O O O O O Si O O Hf O Hf O O O O O O Hf O O O Hf Hf O Hf O O Hf Hf Hf O O Hf O Hf O O Hf Hf Hf O Hf O O O Hf O O Hf Hf Hf O O O O O O Hf O O Hf O O O O O O O O O O Hf O O Hf Hf O O O O O O O Y Ta O Ta Y Y Ta O Ta O O O Y O O O O O O O O", "tags": "000010011100010000011100110110011101101110000110110000111001101111001000221212122212212122222111211121122122221122122121122111222221111112111111111111111111111111111111", "positions_angstrom": [[8.664, 9.329, 6.09], [10.185, 8.838, 6.029], [7.684, 6.596, 5.943], [7.259, 2.282, 8.369], [8.611, 8.712, 10.956], [2.057, 10.131, 6.011], [5.978, 1.662, 7.575], [2.635, 5.626, 11.134], [4.733, 6.973, 12.127], [2.808, 2.374, 8.963], [9.453, 3.037, 5.096], [3.985, 9.291, 7.486], [4.941, 5.082, 6.116], [9.757, 9.328, 9.981], [10.035, 4.465, 7.345], [1.264, 8.725, 8.075], [8.048, 9.364, 7.61], [1.68, 3.224, 8.142], [7.469, 8.053, 8.41], [5.836, 1.167, 11.864], [3.672, 7.5, 9.667], [1.41, 7.142, 15.249], [6.226, 5.941, 5.6], [8.746, 0.332, 5.48], [5.297, 4.337, 9.011], [4.039, 6.379, 10.821], [8.416, 2.32, 7.254], [1.327, 1.028, 11.218], [4.201, 3.174, 9.112], [5.539, 1.998, 6.029], [4.389, 0.881, 5.759], [0.129, 5.679, 12.178], [0.997, 7.524, 10.418], [7.282, 1.239, 9.63], [3.386, 0.126, 6.8], [2.385, 2.041, 10.473], [0.472, 4.995, 9.766], [2.026, 5.938, 5.964], [9.15, 7.929, 12.264], [6.378, 0.241, 10.594], [6.816, 3.758, 8.893], [6.88, 1.986, 5.107], [7.811, 8.13, 5.342], [4.512, 8.522, 8.787], [0.859, 4.606, 8.259], [10.395, 1.762, 11.199], [6.7, 2.188, 12.856], [1.22, 8.806, 6.453], [1.078, 5.996, 10.891], [5.152, 5.294, 10.314], [9.922, 4.499, 5.716], [8.8, 5.603, 5.321], [1.813, 5.718, 7.565], [5.887, 7.891, 8.269], [9.618, 6.615, 13.148], [1.271, 6.963, 18.577], [7.496, 9.805, 11.354], [4.932, 5.23, 7.72], [3.539, 5.602, 5.498], [1.604, 10.146, 10.33], [8.021, 1.522, 13.528], [0.9, 5.006, 5.2], [5.222, 9.786, 9.87], [0.8, 8.938, 9.644], [7.844, 7.71, 9.935], [2.584, 7.39, 14.175], [4.967, 3.49, 5.805], [1.839, 7.519, 5.711], [10.463, 7.078, 14.438], [8.409, 1.913, 5.683], [7.998, 6.759, 7.558], [3.024, 1.074, 8.044], [6.216, 5.256, 22.378], [7.327, 3.506, 22.087], [4.541, 10.475, 19.723], [10.049, 0.004, 21.89], [5.852, 3.493, 18.179], [7.658, 1.757, 23.901], [5.918, 7.282, 14.386], [4.849, 1.753, 23.853], [10.048, 3.499, 21.886], [3.551, 0.003, 23.477], [0.414, 5.199, 20.326], [2.079, 0.002, 22.085], [7.329, 0.008, 22.088], [1.902, 8.92, 18.16], [0.964, 1.753, 22.367], [6.027, 5.172, 20.173], [0.966, 8.753, 22.369], [2.407, 8.754, 23.899], [2.406, 1.756, 23.893], [8.803, 3.503, 23.475], [0.966, 5.252, 22.368], [10.054, 3.394, 19.798], [1.747, 0.662, 12.736], [8.737, 1.655, 20.01], [6.216, 8.757, 22.376], [7.228, 3.505, 12.057], [10.223, 7.079, 19.832], [6.246, 7.042, 18.453], [4.8, 0.006, 21.894], [4.548, 6.905, 19.681], [2.22, 5.249, 17.884], [8.803, 0.006, 23.476], [7.66, 5.254, 23.904], [1.96, 1.86, 18.235], [10.101, 1.754, 23.846], [4.85, 5.255, 23.852], [2.078, 7.003, 22.086], [6.213, 1.756, 22.377], [8.831, 8.694, 19.642], [3.278, 0.052, 17.893], [3.552, 7.002, 23.478], [3.549, 3.503, 23.477], [9.866, 10.492, 19.714], [10.046, 7.002, 21.886], [4.85, 8.753, 23.849], [3.483, 8.635, 19.54], [2.406, 5.253, 23.898], [0.712, 0.044, 18.236], [5.952, 1.756, 20.196], [8.806, 7.004, 23.477], [7.66, 8.76, 23.903], [0.759, 1.76, 20.164], [4.447, 3.475, 19.743], [3.396, 5.258, 19.953], [4.798, 7.004, 21.893], [10.101, 5.251, 23.843], [4.798, 3.504, 21.894], [2.078, 3.505, 22.081], [10.102, 8.749, 23.845], [8.747, 6.162, 18.868], [0.788, 8.868, 20.212], [3.977, 6.352, 17.708], [4.526, 2.055, 16.287], [7.202, 8.961, 18.453], [8.328, 3.646, 18.734], [7.328, 7.007, 22.093], [7.273, 1.799, 18.58], [5.61, 6.962, 16.319], [5.868, 0.099, 18.153], [5.954, 8.881, 20.215], [3.41, 1.698, 19.855], [5.042, 5.014, 15.344], [4.403, 8.619, 16.259], [8.376, 5.628, 13.408], [0.743, 3.572, 18.215], [9.445, 3.129, 12.518], [1.134, 1.085, 14.583], [1.748, 1.696, 16.273], [7.208, 5.196, 18.547], [8.017, 0.224, 15.474], [6.186, 5.408, 13.261], [5.783, 3.371, 16.024], [7.22, 8.452, 16.567], [4.361, 0.076, 16.1], [10.156, 0.084, 14.976], [8.42, 0.147, 17.993], [5.85, 10.449, 14.985], [4.253, 8.522, 13.748], [3.092, 10.451, 14.782], [1.411, 8.371, 16.341], [1.624, 5.749, 16.09], [5.895, 2.97, 14.089], [7.32, 2.186, 16.45], [7.012, 5.22, 16.697], [0.346, 2.659, 14.056], [3.244, 3.489, 18.077]]}, "structure_after_r2SCAN": {"cell_angstrom": [10.5, 10.5, 29.0], "elements": "Si O Si Si Si O O O O Si O O Si O O O O O Si O O Si O O Si Si O Si O Si O O O O Si O O Si O Si O O O Si Si O Si Si Si O Si O O O Si O O O O O O O O Si O O O O O Si O O Hf O Hf O O O O O O Hf O O O Hf Hf O Hf O O Hf Hf Hf O O Hf O Hf O O Hf Hf Hf O Hf O O O Hf O O Hf Hf Hf O O O O O O Hf O O Hf O O O O O O O O O O Hf O O Hf Hf O O O O O O O Y Ta O Ta Y Y Ta O Ta O O O Y O O O O O O O O", "tags": "000010011100010000011100110110011101101110000110110000111001101111001000221212122212212122222111211121122122221122122121122111222221111112111111111111111111111111111111", "positions_angstrom": [[8.664, 9.329, 6.09], [10.185, 8.838, 6.029], [7.684, 6.596, 5.943], [7.259, 2.282, 8.369], [8.595, 8.752, 10.931], [2.057, 10.131, 6.011], [5.978, 1.662, 7.575], [2.61, 5.613, 11.065], [4.699, 7.066, 11.964], [2.83, 2.389, 8.938], [9.453, 3.037, 5.096], [3.985, 9.291, 7.486], [4.941, 5.082, 6.116], [9.734, 9.367, 9.954], [10.035, 4.465, 7.345], [1.264, 8.725, 8.075], [8.048, 9.364, 7.61], [1.68, 3.224, 8.142], [7.469, 8.053, 8.41], [5.798, 1.241, 11.734], [3.62, 7.461, 9.553], [1.446, 7.288, 15.003], [6.226, 5.941, 5.6], [8.746, 0.332, 5.48], [5.312, 4.332, 8.996], [3.994, 6.379, 10.727], [8.416, 2.32, 7.254], [1.286, 1.087, 11.072], [4.234, 3.159, 9.078], [5.539, 1.998, 6.029], [4.389, 0.881, 5.759], [0.122, 5.731, 12.141], [0.997, 7.576, 10.421], [7.304, 1.202, 9.588], [3.386, 0.126, 6.8], [2.418, 2.089, 10.451], [0.435, 5.031, 9.748], [2.026, 5.938, 5.964], [9.154, 7.999, 12.235], [6.355, 0.249, 10.543], [6.831, 3.766, 8.871], [6.88, 1.986, 5.107], [7.811, 8.13, 5.342], [4.512, 8.522, 8.787], [0.859, 4.606, 8.259], [10.378, 1.852, 10.999], [6.72, 2.297, 12.625], [1.22, 8.806, 6.453], [1.063, 6.04, 10.855], [5.136, 5.28, 10.306], [9.922, 4.499, 5.716], [8.8, 5.603, 5.321], [1.813, 5.718, 7.565], [5.887, 7.891, 8.269], [9.594, 6.666, 13.087], [1.376, 7.111, 18.272], [7.449, 9.813, 11.331], [4.932, 5.23, 7.72], [3.539, 5.602, 5.498], [1.584, 10.215, 10.194], [8.042, 1.636, 13.289], [0.9, 5.006, 5.2], [5.184, 9.773, 9.87], [0.774, 8.968, 9.614], [7.85, 7.716, 9.932], [2.512, 7.593, 13.84], [4.967, 3.49, 5.805], [1.839, 7.519, 5.711], [10.423, 7.139, 14.374], [8.409, 1.913, 5.683], [7.998, 6.759, 7.558], [3.024, 1.074, 8.044], [6.299, 5.407, 22.036], [7.41, 3.657, 21.746], [4.639, 10.628, 19.395], [10.132, 0.155, 21.548], [5.939, 3.663, 17.864], [7.741, 1.908, 23.56], [5.956, 7.42, 14.099], [4.932, 1.905, 23.512], [10.131, 3.65, 21.544], [3.634, 0.154, 23.135], [0.508, 5.346, 19.982], [2.162, 0.154, 21.743], [7.412, 0.16, 21.746], [1.997, 9.071, 17.872], [1.047, 1.904, 22.025], [6.12, 5.323, 19.845], [1.049, 8.905, 22.027], [2.49, 8.906, 23.557], [2.489, 1.907, 23.551], [8.886, 3.655, 23.133], [1.048, 5.403, 22.026], [10.138, 3.548, 19.457], [1.672, 0.65, 12.57], [8.83, 1.809, 19.674], [6.299, 8.909, 22.034], [7.25, 3.578, 11.784], [10.312, 7.222, 19.491], [6.342, 7.196, 18.14], [4.883, 0.158, 21.552], [4.638, 7.043, 19.357], [2.301, 5.384, 17.604], [8.886, 0.157, 23.134], [7.743, 5.406, 23.562], [2.059, 2.01, 17.95], [10.184, 1.906, 23.504], [4.933, 5.406, 23.51], [2.161, 7.155, 21.744], [6.296, 1.908, 22.035], [8.933, 8.835, 19.287], [3.366, 0.203, 17.61], [3.635, 7.154, 23.136], [3.632, 3.655, 23.135], [9.949, 10.64, 19.372], [10.129, 7.154, 21.544], [4.932, 8.904, 23.507], [3.588, 8.778, 19.234], [2.49, 5.404, 23.556], [0.808, 0.199, 17.924], [6.046, 1.907, 19.859], [8.888, 7.155, 23.135], [7.742, 8.911, 23.561], [0.844, 1.918, 19.835], [4.538, 3.628, 19.425], [3.477, 5.403, 19.644], [4.881, 7.155, 21.551], [10.184, 5.403, 23.501], [4.881, 3.655, 21.552], [2.162, 3.656, 21.739], [10.184, 8.9, 23.503], [8.85, 6.316, 18.507], [0.876, 9.02, 19.876], [4.07, 6.491, 17.415], [4.599, 2.18, 16.013], [7.29, 9.118, 18.128], [8.41, 3.8, 18.413], [7.411, 7.158, 21.751], [7.366, 1.96, 18.254], [5.682, 7.111, 16.016], [5.951, 0.251, 17.808], [6.061, 9.05, 19.88], [3.508, 1.848, 19.556], [5.078, 5.156, 15.071], [4.453, 8.753, 15.971], [8.353, 5.67, 13.279], [0.839, 3.718, 17.892], [9.461, 3.27, 12.303], [1.133, 1.165, 14.379], [1.846, 1.83, 16.0], [7.301, 5.359, 18.206], [8.041, 0.318, 15.191], [6.178, 5.508, 13.003], [5.83, 3.519, 15.746], [7.286, 8.612, 16.247], [4.418, 0.222, 15.803], [10.172, 0.159, 14.804], [8.498, 0.299, 17.677], [5.873, 10.564, 14.654], [4.256, 8.669, 13.495], [3.132, 10.579, 14.514], [1.466, 8.53, 16.071], [1.771, 5.898, 15.805], [5.913, 3.117, 13.82], [7.379, 2.345, 16.143], [7.097, 5.37, 16.362], [0.346, 2.727, 13.826], [3.347, 3.634, 17.762]]}, "run_times": ["melt and quench of 2 cells with the learned potential PET-MAD, 64 runs (168 atoms): 2,266 to 6,217 s each on 4 vCPUs (AMD EPYC, Intel Xeon).", "r²SCAN relaxation, 128 runs (168 atoms): 132 to 744 s each on 16 vCPUs (AMD EPYC, Intel Xeon).", "HSE06 single point, 4 runs (168 atoms): 416 to 631 s each on 16 vCPUs (AMD EPYC)."]}